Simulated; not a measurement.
{"formula": "Sr2NpMoO6", "space_group": "P2_1/c", "property": "magnetic ground state among collinear orders", "method": {"name": "r²SCAN+U (U = 1 eV on Np and 2.7 eV on Mo)", "program": "dft", "known_error": "Our tests don't give its error for the magnetic order of a compound of Np or Pu, and it can choose the wrong order, or give one to a crystal that really has none."}, "notes": ["The moments are spins alone, and a site's is that within a sphere whose radius is about 0.4 of its atom's shortest bond. That holds only a third to three quarters of a 4d or 5d ion's spin.", "The values with spin–orbit coupling rest on a further run, with no atom moved and the spins started along c. All the others leave it out. A small change in an actinide's spin doesn't show that the coupling matters little.", "The moments on neptunium are the spins alone, without the orbital moment, which opposes the spin and is usually as large or larger. The real moments on neptunium, and their order, may be quite different, or they may vanish.", "The gap in r²SCAN+U may be too narrow, but a U on Mo or W can also open a gap in a crystal that is really a metal."], "caution": "Some of these results are doubtful; see the notes after them.", "values": {"magnetic_order": "ferromagnetic", "kind_of_order_is_decided_in_this_method": true, "net_moment_μB_per_formula_unit": 5.0, "magnetisation_T": 0.41, "site_moments_μB": {"Np": 1.99, "Mo": 1.67}, "with_spin_orbit": {"sizes_of_spin_moments_μB": {"Np": 1.85, "Mo": 1.68}, "net_spin_moment_μB_per_formula_unit": 4.88}, "without_it_on_the_same_k_points": {"sizes_of_spin_moments_μB": {"Np": 1.99, "Mo": 1.67}, "net_spin_moment_μB_per_formula_unit": 5.0}, "list_of_orders": [{"order": "parallel spins", "energy_meV_per_magnetic_atom": 0}, {"order": "spins opposed in half of the Mo–Np pairs at 4.14 Å, none at 4.16 Å and none of the Np–Np pairs at 5.83 Å", "energy_meV_per_magnetic_atom": 7.1}, {"order": "spins opposed in all of the Mo–Np pairs at 4.14 Å, none at 4.16 Å and none of the Np–Np pairs at 5.83 Å", "energy_meV_per_magnetic_atom": 11.8}, {"order": "Mo opposed to Np (spins opposed in all of the Mo–Np pairs at 4.14 Å, all at 4.16 Å and none of the Np–Np pairs at 5.83 Å)", "energy_meV_per_magnetic_atom": 50}]}, "structure": {"cell": {"a": 5.827, "b": 5.926, "c": 10.104, "beta": 125.01}, "sites": [["Sr", "4e", 0.2598, 0.0397, 0.7505], ["Np", "2a", 0, 0, 0], ["Mo", "2d", 0.5, 0, 0.5], ["O", "4e", 0.1671, 0.0272, 0.2516], ["O", "4e", 0.2538, 0.7074, 0.0446], ["O", "4e", 0.3379, 0.211, 0.0445]], "relaxed_in": "r²SCAN+U (U = 1 eV on Np and 2.7 eV on Mo)", "starting_structure": "a calculated one from the Alexandria database"}, "ground_state": {"method": "r²SCAN+U", "program": "dft", "energy_above_hull_meV_per_atom": 33}, "notes_on_the_results": {"notes": ["By their coarse meshes of k-points, the list's energies can be several meV off.", "The pairs that O bridges at over 140° are Mo–O–Np at 4.14 Å (152°) and 4.16 Å (153°).", "This is the lowest state found from 18 collinear starts. The list's distances and energies, per Np or Mo atom, are from rougher runs with fewer k-points, on the structure relaxed from parallel spins. With the two compared states relaxed and with the full k-points, the best other state of short period (spins opposed in all of the Mo–Np pairs at 4.14 Å, none at 4.16 Å and none of Np–Np at 5.83 Å) lies 9.9 meV per Np or Mo atom higher. An order that turns over less often, as with two layers up and two down, or unevenly, as with one spin in four, lies closer to parallel spins, at +6.3 meV per Np or Mo atom with the full k-points, but isn't counted as the best other state. The list leaves out further states, from +17.2 up.", "The electrons with a U may settle in several states, and this is the lowest that a search found in this cell."]}}